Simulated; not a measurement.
{"formula": "Li2TlMnCl8", "space_group": "P-1", "property": "electric field gradients and quadrupole couplings", "method": {"name": "r²SCAN+U (U = 1.7 eV on Mn)", "program": "dft", "known_error": "In our tests on 74 crystals, none a known magnet or with a U, 83 quadrupole couplings lay typically 10% from the measured ones, but small ones can be far off, and in four salts with nearly degenerate d orbitals Fe's Mössbauer splittings were mostly 1.6 to 3 times too large."}, "notes": ["The gradients are for atoms at rest. Vzz is the tensor's principal value of largest size. A coupling is the size of eQVzz/h, for the isotope's tabulated quadrupole moment Q (Stone, IAEA, INDC(NDS)-0833, 2021). A site's number counts its element's sites in the structure's order.", "Spin–orbit coupling is left out, which can move the gradients at and beside Tl. In our tests it moved some heavy elements' by next to nothing, and Bi's in Bi₂Se₃ by over half.", "We haven't compared a gradient at Tl with measurement, so the known error doesn't cover it.", "The gradients are those of the magnetic state, whose order, uneven filling of the orbitals or slight distortion can give a site a gradient or an asymmetry that the structure's symmetry forbids. Where it makes a site's atoms differ, the largest is given. An NQR line leaves out the hyperfine field of that order, which would split it.", "The remaining notes are on the crystal's structure and ground state.", "In our tests on five chlorides and bromides, the gap in r²SCAN with a U was up to 1.5 eV too narrow.", "r²SCAN+U can choose the wrong magnetic order, or give one to a crystal that really has none."], "caution": "Some of these results are doubtful; see the notes after them.", "structure": {"cell": {"a": 6.069, "b": 6.214, "c": 7.591, "alpha": 87.79, "beta": 88.38, "gamma": 80.91}, "sites": [["Li", "2i", 0.4527, 0.451, 0.7465], ["Tl", "1a", 0, 0, 0], ["Mn", "1b", 0, 0, 0.5], ["Cl", "2i", 0.1975, 0.1558, 0.2771], ["Cl", "2i", 0.229, 0.1574, 0.7432], ["Cl", "2i", 0.2658, 0.6853, 0.4976], ["Cl", "2i", 0.2769, 0.6547, 0.0079]], "relaxed_in": "r²SCAN+U (U = 1.7 eV on Mn)", "starting_structure": "a calculated one from the Alexandria database"}, "values": {"sites": {"Li": {"Vzz_1e21_V_per_m2": 0.043, "asymmetry": 0.69, "isotope": "7Li", "quadrupole_coupling_size_MHz": 0.042, "highest_NQR_line_MHz": 0.022}, "Tl": {"Vzz_1e21_V_per_m2": 22.2, "asymmetry": 0.76}, "Mn": {"Vzz_1e21_V_per_m2": -1.51, "asymmetry": 0.05, "isotope": "55Mn", "quadrupole_coupling_size_MHz": 12.1, "highest_NQR_line_MHz": 3.62}, "Cl1": {"Vzz_1e21_V_per_m2": -15.4, "asymmetry": 0.74, "Vzz_axis": "at 90° to its shortest bond (to Mn)", "isotope": "35Cl", "quadrupole_coupling_size_MHz": 30.5, "highest_NQR_line_MHz": 16.6}, "Cl2": {"Vzz_1e21_V_per_m2": -12.4, "asymmetry": 0.86, "Vzz_axis": "at 78° to its shortest bond (to Li)", "isotope": "35Cl", "quadrupole_coupling_size_MHz": 24.5, "highest_NQR_line_MHz": 13.7}, "Cl3": {"Vzz_1e21_V_per_m2": 17.2, "asymmetry": 0.26, "Vzz_axis": "towards a neighbouring Mn", "isotope": "35Cl", "quadrupole_coupling_size_MHz": 34.0, "highest_NQR_line_MHz": 17.2}, "Cl4": {"Vzz_1e21_V_per_m2": 18.0, "asymmetry": 0.26, "Vzz_axis": "towards a neighbouring Tl", "isotope": "35Cl", "quadrupole_coupling_size_MHz": 35.6, "highest_NQR_line_MHz": 18.0}}}, "ground_state": {"method": "r²SCAN+U", "program": "dft", "energy_above_hull_meV_per_atom": 35, "magnetic_order": "ferromagnetic", "kind_of_order_is_decided_in_this_method": false}, "notes_on_the_results": {"notes": ["By Löwdin's projections, Cl1's p orbital along the axis of Vzz holds 1.95 electrons, and the two across it 1.73 each on average; Cl3's p orbital along the axis of Vzz holds 1.68 electrons, and the two across it 1.95 each on average; Cl4's p orbital along the axis of Vzz holds 1.62 electrons, and the two across it 1.94 each on average. These counts move charge from anions to cations, so they compare only between sites with like neighbours, and to about 0.03 electron. In our tests such counts followed large changes of a gradient, but not always those of about 10%.", "Where the asymmetry is near 1, Vzz's sign and axis say little.", "The remaining notes are on the crystal's structure and ground state.", "The magnetic order is undecided, since the lowest states are too close to rank with confidence.", "The electrons with a U may settle in several states, and this is the lowest that a search found in this cell."]}, "run_times": {"this_property": ["r²SCAN+U single point with electric field gradients (12 atoms, 144 k-points, spin-polarised): 44 s on 16 vCPUs (Intel Xeon).", "r²SCAN+U single point (12 atoms, 144 k-points, spin-polarised): 41 s on 16 vCPUs (Intel Xeon).", "Together these used 23 vCPU-minutes."]}}